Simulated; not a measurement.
{"material": "amorphous Si₄₄B₄₀Al₁₆ oxynitride with 27% N", "family": "silicate glasses and oxynitrides", "design": {"base": "Si", "second": "Al", "second_percent": 16, "third": "B", "third_percent": 40, "fourth": null, "fourth_percent": 0, "nitrogen": 27}, "nominal_atomic_percent": {"Al": 6.36, "B": 15.9, "N": 16.27, "O": 43.98, "Si": 17.49}, "method": "One cell of this glass, which learned potentials quenched from the melt and DFT then relaxed. One cell's values scatter about the glass's. Springs kept the hot anions from pairing. So fast a quench leaves more disorder than a real glass has, and the composition may really crystallise or unmix. VASP then calculated the cells in r²SCAN+rVV10 at one k-point, without spin. A cell counts as relaxed if no force is over 0.15 eV/Å. A learned potential proposes how the ions follow a strain or a field, and directions in which it slides are pinned. That can leave one cell's modulus a fifth too high. The moduli are Voigt's averages, an upper bound. Neighbours are counted within 1.32 times the cation's usual distance to its three nearest anions, and their means are over the cations. The mean bond length averages each kind of bond's median. The formation energy is from the elements' crystals and molecules, whose runs had their own cutoff and k-meshes, with no correction. The electrons' responses are plain r²SCAN's. The spectrum is of independent electrons on a finer mesh, with the empty bands raised by HSE06's shift. Tauc's line is fitted where α is 30,000 to 200,000 per cm, and no gap is given where it ends well below the cells' lowest transitions. The index is at 633 nm, from ε∞ in a finite field, with that spectrum's dispersion.", "check_against_measurements": {"summary": "Against measurements on dense films and bulk glasses of oxides and oxynitrides, this method's mean error, and its root-mean-square error in a change, were: density 1% low and 5% (45 cases); Young's modulus 18% low and 21% (29 cases); index 1% high and 3% (34 cases); dielectric constant κ 3% low and 37% (76 cases); Tauc gap 13% low and 23% (31 cases, and 1 with no value). Over amorphous materials of all sorts, they were 1% high and 2% for 50 bond lengths, and 1% high and 13% for 53 coordination numbers. No formation energy or thermal conductivity was compared.", "properties": {"density": {"bar": "met", "least_change_taken_as_resolved": "12%"}, "Young's modulus": {"bar": "missed, with an error in a change of 21% (23% among films), against a bar of 11% and 64% for predicting no change", "least_change_taken_as_resolved": "26%"}, "refractive index": {"bar": "missed, with an error in a change of 4.1% among films, against a bar of 3.5% and 19% for predicting no change", "least_change_taken_as_resolved": "7%"}, "dielectric constant κ": {"bar": "missed, with an error in a change of 37% (45% among films), against a bar of 15% and 90% for predicting no change", "least_change_taken_as_resolved": "57%"}, "Tauc gap": {"bar": "missed, with an error in a change of 23%, against a bar of 9% and 39% for predicting no change", "least_change_taken_as_resolved": "26%"}, "mean bond length": {"bar": "missed, with an error in a change of 2.7% among films, against a bar of 2% and 22% for predicting no change", "least_change_taken_as_resolved": "4%"}, "mean coordination number": {"bar": "missed, with an error in a change of 13% (15% among films), against a bar of 10% and 69% for predicting no change", "least_change_taken_as_resolved": "17%"}}}, "caution": "Some of these results are doubtful; see the notes after them.", "atoms_in_the_cell": {"Al": 7, "B": 16, "N": 17, "O": 45, "Si": 18}, "density_g_per_cm3": 2.351, "youngs_modulus_gpa": 77.718, "mean_coordination": 3.61, "mean_bond_length_angstrom": 1.603, "formation_energy_ev_per_atom": -2.257, "static_dielectric_constant": 4.935, "refractive_index": 1.623, "tauc_gap_ev": 5.429, "bulk_modulus_gpa": 47.216, "shear_modulus_gpa": 31.704, "electronic_dielectric_constant": 2.589, "hse06_gap_between_levels_at_gamma_ev": 4.827, "failures": [], "structure_from_the_learned_potential": {"cubic_cell_side_angstrom": 10.988, "positions_angstrom": {"Al": [[6.789, 3.789, 9.618], [3.056, 4.5, 7.357], [10.886, 3.742, 6.738], [4.886, 1.734, 8.152], [9.953, 6.533, 5.326], [5.994, 4.786, 7.193], [6.874, 0.565, 5.928]], "B": [[4.723, 4.521, 0.507], [3.058, 9.922, 9.441], [9.607, 2.61, 9.239], [6.348, 8.315, 9.104], [6.984, 7.303, 0.267], [9.652, 2.518, 3.625], [4.884, 10.163, 7.729], [7.48, 2.623, 7.805], [1.271, 6.607, 4.046], [0.246, 1.157, 8.268], [7.155, 10.86, 1.409], [1.915, 7.946, 9.234], [5.001, 1.644, 3.587], [6.731, 8.296, 7.186], [8.104, 9.045, 5.323], [0.246, 8.578, 7.066]], "N": [[3.448, 10.354, 8.122], [9.516, 4.673, 5.949], [0.007, 7.198, 6.752], [6.053, 1.162, 4.456], [8.276, 2.913, 3.946], [8.242, 2.767, 9.011], [5.42, 8.684, 7.907], [6.178, 8.301, 10.495], [10.92, 6.863, 3.744], [5.662, 0.256, 7.324], [1.726, 9.321, 9.64], [4.472, 5.719, 7.529], [6.097, 3.084, 7.993], [0.601, 1.497, 1.668], [7.475, 7.823, 8.33], [10.408, 9.809, 2.512], [9.024, 8.165, 4.715]], "O": [[3.798, 7.876, 5.961], [3.357, 3.041, 8.333], [6.936, 8.417, 5.905], [10.067, 1.222, 3.769], [7.567, 0.978, 2.096], [0.957, 3.823, 0.957], [9.172, 7.871, 1.853], [7.92, 2.26, 6.523], [5.838, 10.453, 1.253], [10.493, 9.161, 8.087], [6.6, 6.976, 1.527], [0.944, 3.011, 5.622], [1.597, 5.46, 4.758], [2.268, 7.508, 3.769], [1.473, 10.921, 3.695], [10.225, 9.24, 10.725], [6.814, 4.608, 5.688], [1.849, 2.049, 10.19], [4.305, 8.187, 1.369], [3.619, 3.892, 10.945], [1.052, 4.849, 7.727], [3.758, 1.154, 3.384], [0.924, 7.022, 9.352], [10.531, 2.391, 8.089], [3.983, 9.919, 10.429], [8.119, 10.112, 0.799], [1.31, 9.305, 6.546], [3.357, 3.883, 5.761], [2.165, 3.351, 3.321], [4.854, 7.071, 3.618], [1.188, 0.812, 7.402], [10.491, 3.5, 3.185], [3.071, 7.601, 8.613], [5.975, 4.26, 0.045], [10.194, 2.666, 10.444], [4.535, 1.581, 9.878], [10.833, 0.396, 9.326], [4.454, 5.489, 1.447], [8.011, 6.652, 10.633], [7.147, 5.276, 8.61], [8.11, 10.388, 5.512], [3.023, 0.224, 5.718], [5.57, 2.598, 2.718], [9.701, 5.876, 8.764], [3.816, 9.536, 3.911]], "Si": [[3.692, 7.974, 4.333], [8.162, 3.765, 5.449], [5.047, 6.876, 2.023], [2.204, 10.613, 6.942], [5.057, 9.271, 0.437], [0.872, 3.101, 2.411], [0.622, 2.401, 0.206], [7.01, 1.971, 3.278], [3.346, 2.652, 9.961], [9.972, 8.206, 3.289], [4.167, 7.362, 7.449], [3.016, 10.925, 4.123], [0.18, 6.248, 8.127], [0.136, 0.321, 2.862], [0.071, 9.766, 9.484], [9.479, 9.312, 1.166], [2.045, 3.902, 4.841], [8.216, 6.441, 9.038]]}}, "structure_relaxed_by_dft": {"cubic_cell_side_angstrom": 10.885, "positions_angstrom": {"Al": [[6.689, 3.738, 9.523], [3.017, 4.443, 7.309], [10.803, 3.687, 6.657], [4.799, 1.693, 8.051], [9.892, 6.451, 5.256], [5.908, 4.748, 7.096], [6.802, 0.575, 5.808]], "B": [[4.642, 4.448, 0.56], [3.017, 9.842, 9.378], [9.476, 2.589, 9.157], [6.329, 8.226, 9.07], [6.937, 7.156, 0.316], [9.563, 2.526, 3.562], [4.856, 10.066, 7.673], [7.375, 2.579, 7.703], [1.29, 6.536, 3.986], [0.209, 1.156, 8.204], [7.073, 10.825, 1.349], [1.884, 7.882, 9.227], [4.912, 1.674, 3.488], [6.702, 8.224, 7.153], [8.033, 8.958, 5.254], [0.269, 8.508, 6.942]], "N": [[3.422, 10.285, 8.063], [9.447, 4.637, 5.874], [0.062, 7.116, 6.674], [5.974, 1.191, 4.343], [8.191, 2.954, 3.849], [8.112, 2.689, 8.926], [5.389, 8.589, 7.886], [6.145, 8.178, 10.454], [10.842, 6.783, 3.661], [5.637, 0.242, 7.23], [1.675, 9.263, 9.586], [4.406, 5.665, 7.505], [6.003, 3.052, 7.879], [0.618, 1.495, 1.66], [7.472, 7.775, 8.285], [10.308, 9.707, 2.44], [8.958, 8.066, 4.678]], "O": [[3.736, 7.84, 5.969], [3.308, 2.973, 8.264], [6.867, 8.354, 5.866], [9.946, 1.219, 3.721], [7.473, 1.092, 1.967], [0.958, 3.817, 0.915], [9.01, 7.802, 1.829], [7.837, 2.248, 6.409], [5.774, 10.357, 1.281], [10.391, 9.102, 7.942], [6.546, 6.805, 1.568], [0.978, 2.948, 5.555], [1.613, 5.411, 4.746], [2.294, 7.429, 3.714], [1.439, 10.784, 3.692], [10.051, 9.053, 10.556], [6.734, 4.606, 5.594], [1.799, 1.972, 10.073], [4.277, 8.073, 1.429], [3.545, 3.799, 0.011], [1.088, 4.786, 7.651], [3.685, 1.149, 3.26], [0.91, 6.935, 9.31], [10.406, 2.394, 8.011], [3.941, 9.791, 10.363], [8.046, 10.095, 0.732], [1.321, 9.251, 6.42], [3.391, 3.814, 5.72], [2.219, 3.358, 3.257], [4.867, 6.981, 3.685], [1.17, 0.813, 7.367], [10.437, 3.497, 3.164], [3.062, 7.561, 8.634], [5.884, 4.248, 0.042], [10.059, 2.666, 10.361], [4.514, 1.525, 9.798], [10.647, 0.4, 9.251], [4.356, 5.383, 1.531], [7.961, 6.511, 10.559], [7.075, 5.22, 8.497], [8.041, 10.306, 5.386], [3.025, 0.311, 5.66], [5.467, 2.67, 2.64], [9.63, 5.752, 8.666], [3.825, 9.464, 3.912]], "Si": [[3.689, 7.906, 4.34], [8.08, 3.763, 5.366], [5.003, 6.753, 2.085], [2.204, 10.55, 6.866], [5.013, 9.151, 0.477], [0.911, 3.104, 2.374], [0.597, 2.379, 0.199], [6.914, 2.039, 3.182], [3.305, 2.573, 9.891], [9.875, 8.115, 3.233], [4.12, 7.3, 7.447], [2.992, 10.839, 4.079], [0.206, 6.178, 8.056], [0.128, 0.314, 2.834], [0.025, 9.667, 9.371], [9.349, 9.222, 1.112], [2.085, 3.857, 4.794], [8.161, 6.352, 8.96]]}}, "notes_on_the_results": {"known_limit": "Over the 6 cells of amorphous Si₄₄B₄₀Al₁₆ oxynitride with 27% N, 10 of the 96 B atoms have only two neighbours. The learned potential's fast quench often leaves such atoms, so boron's coordination here, and the properties that depend on it, needn't be a real glass's."}, "run_times": ["melt and quench on the learned potential PET-MAD-S 1.6 (with VASP's single points, to correct its pressure), 6 runs (98 to 103 atoms): 3,777 to 5,904 s each on 4 vCPUs (AMD EPYC, Intel Xeon).", "r²SCAN+rVV10 relaxation in VASP, 6 runs (98 to 103 atoms): 262 to 582 s each on 16 vCPUs (AMD EPYC, Intel Xeon).", "r²SCAN response to a field in VASP, 4 runs (98 to 103 atoms): 622 to 1,195 s each on 16 vCPUs (AMD EPYC, Intel Xeon).", "r²SCAN+rVV10 force constants in VASP, 4 runs (98 to 103 atoms): 373 to 607 s each on 16 vCPUs (AMD EPYC, Intel Xeon).", "r²SCAN+rVV10 elastic constants in VASP, 6 runs (98 to 103 atoms): 545 to 752 s each on 16 vCPUs (AMD EPYC, Intel Xeon).", "HSE06 levels in VASP, 4 runs (98 to 103 atoms): 91 to 132 s each on 16 vCPUs (AMD EPYC, Intel Xeon).", "r²SCAN optical spectrum in VASP, 4 runs (98 to 103 atoms): 408 to 535 s each on 16 vCPUs (AMD EPYC).", "r²SCAN response to a field in VASP (again, by damped steps, as the Born charges had missed their sum rule) (103 atoms): 820 s on 16 vCPUs (Intel Xeon)."]}